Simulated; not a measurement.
{"formula": "Sn", "space_group": "P6_3/mmc", "property": "band gap", "method": {"name": "HSE06, without phonons or spin–orbit coupling", "program": "dft", "known_error": "In our tests HSE06 closed several narrow gaps, of up to 0.3 eV, and an optical one of 0.75 eV. A zero can also be false where the real crystal has a lower symmetry."}, "notes": ["The remaining notes are on the crystal's structure and ground state.", "r²SCAN puts grey tin, the reference for Sn, about 0.1 eV per atom too far below white tin, the metal (against the real difference in Mehl et al., arXiv:2010.07168). So a metal's formation energy can be about 0.1 eV too high for each Sn atom, as our fit to measured intermetallics also finds, with a wide scatter. That changes its energy above the hull only where elemental Sn is a competing phase."], "caution": "The crystal's structure or ground state is in some doubt; see the notes after the results.", "structure": {"cell": {"a": 3.336, "c": 5.604}, "sites": [["Sn", "2c", "1/3", "2/3", 0.25]], "relaxed_in": "r²SCAN", "starting_structure": "a calculated one from the Open Quantum Materials Database"}, "values": {"band_gap_eV": 0.0, "band_gap_with_spin_orbit_eV": null}, "measured": ["Measured on Sn (α, Fd-3m): band gap 0.0 eV (0 K).", "Measured on Sn (α (gray tin)): band gap 0.0 eV.", "Measured on Sn (α, Fd-3m): band gap 0.0 eV (300 K)."], "ground_state": {"method": "r²SCAN", "program": "dft", "energy_above_hull_meV_per_atom": 239, "band_gap_eV": 0.0, "band_gap_with_spin_orbit_eV": 0.0, "magnetic_order": "none"}, "notes_on_the_results": {"notes": ["HSE06 with spin–orbit coupling wasn't run, since so plain a metal would have no gap with it either.", "The remaining notes are on the crystal's structure and ground state.", "Another structure of this formula, a measured one (COD 9008568) in space group Fd-3m, lies 239 meV per atom below the crystal."]}, "run_times": {"this_property": ["HSE06 single point with band energies (2 atoms, 320 k-points, bands at 6 k-points): 8 s on 16 vCPUs (AMD EPYC)."]}}